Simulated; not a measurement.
{"formula": "C6H9NO6", "space_group": "Cc", "property": "orbital make-up of the electronic states", "method": {"name": "r²SCAN+rVV10, with Löwdin's projections of the states", "program": "our DFT code", "known_error": "In our tests on 61 crystals, our DFT code and VASP agreed within 0.05 eV on a centre and 1 point on a share nine times in ten, but another choice of orbitals often changes a share by 10 to 60% of itself, and typically moves a centre by 0.1 eV, or by 0.3 for an early metal's d and 0.7 for a metal's p."}, "notes": ["Our DFT code projects the states on free atoms' orbitals, made orthogonal by Löwdin's method, and our own script averages over energy, so counts and shares are approximate.", "A shell's centre is the mean energy of the middle 80% of its filled states, over all its element's atoms, and its marks are the means around their 10% and 90% points. Its count includes its share of the bonds, so a formally empty shell has one too.", "Energies are from the valence-band top, and states are counted down to −12 eV. A shell may have gaps between its marks, so its centre is a mean and needn't be a level. Weight in a distant band can pull a mark far out, and the centre too.", "The shares of the highest filled and the lowest empty state are means over any states that are degenerate with them. Those within 0.3 eV can differ, since a flatter band nearby can outweigh that state.", "The rest of the states lies in shells that aren't named, such as most elements' outer s, or in no orbital, as between the atoms.", "The remaining notes are on the crystal's structure and ground state.", "In a crystal of molecules, the gap in r²SCAN+rVV10 was typically 35 to 45% narrower than by G₀W₀ in our tests."], "caution": "Some of these results are doubtful; see the notes after them.", "structure": {"cell": {"a": 7.758, "b": 18.551, "c": 6.379, "beta": 127.77}, "sites": [["C", "4a", 0, 0.051, 0], ["C", "4a", -0.0124, 0.3421, 0.1677], ["C", "4a", 0.1729, 0.3676, 0.9638], ["C", "4a", 0.2173, 0.2886, 0.9587], ["C", "4a", 0.375, 0.3807, 0.4514], ["C", "4a", 0.3792, 0.1102, 0.7496], ["H", "4a", 0.0164, 0.382, 0.7771], ["H", "4a", 0.0614, 0.2951, 0.2952], ["H", "4a", 0.1143, 0.4378, 0.1623], ["H", "4a", 0.2247, 0.2154, 0.7507], ["H", "4a", 0.2882, 0.0089, 0.2502], ["H", "4a", 0.3, 0.4012, 0.9887], ["H", "4a", 0.3463, 0.3779, 0.5987], ["H", "4a", 0.3666, 0.1756, 0.4642], ["H", "4a", 0.4637, 0.3329, 0.4671], ["O", "4a", 0.2023, 0.0563, 0.2118], ["O", "4a", 0.2118, 0.2721, 0.7554], ["O", "4a", 0.2307, 0.138, 0.7475], ["O", "4a", 0.2523, 0.2459, 0.1262], ["O", "4a", 0.4138, 0.4986, 0.8561], ["O", "4a", 0.4458, 0.0463, 0.8107], ["N", "4a", 0.1596, 0.3842, 0.1826]], "relaxed_in": "r²SCAN+rVV10", "starting_structure": "a measured one from the Crystallography Open Database"}, "values": {"filled_shells": {"C 2p": {"electrons_per_atom": 2.4, "centre_eV": -5.2, "lower_mark_eV": -8.7, "upper_mark_eV": -2.3}, "H 1s": {"electrons_per_atom": 0.6, "centre_eV": -5.64, "lower_mark_eV": -10.1, "upper_mark_eV": -2.9}, "O 2p": {"electrons_per_atom": 4.7, "centre_eV": -2.9, "lower_mark_eV": -7.3, "upper_mark_eV": -0.2}, "N 2p": {"electrons_per_atom": 3.2, "centre_eV": -6.68, "lower_mark_eV": -9.8, "upper_mark_eV": -3.6}}, "shares_within_0.3_eV_of_the_valence_band_top_percent": {"O 2p": 85, "C 2p": 10, "H 1s": 1, "N 2p": 1, "the rest": 2}, "shares_within_0.3_eV_of_the_conduction_band_bottom_percent": {"C 2p": 51, "O 2p": 33, "H 1s": 10, "the rest": 6}, "shares_of_the_highest_filled_state_percent": {"O 2p": 84, "C 2p": 12, "H 1s": 1, "the rest": 2}, "shares_of_the_lowest_empty_state_percent": {"C 2p": 52, "O 2p": 34, "H 1s": 10, "the rest": 4}}, "ground_state": {"method": "r²SCAN+rVV10", "program": "our DFT code", "energy_above_hull_meV_per_atom": 154, "magnetic_order": "none"}, "notes_on_the_results": {"notes": ["What a shell has below the lowest energy that is counted, as in the 2s bands of N, O and F, is left out, so its count can be short. That limit may run through a band here, so the marks and centres of H 1s may depend on it."]}, "run_times": {"this_property": ["Our DFT code, r²SCAN+rVV10 single point with density of states (44 atoms, 5×5×5 k-mesh, 10×10×10 k-mesh for the density of states): 3.4 min on 16 vCPUs (AMD EPYC)."]}}